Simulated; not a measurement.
{"material": "amorphous B₀.₉Ti₀.₁O₁.₅₅ on 4H-SiC", "family": "amorphous insulators on GaN and silicon carbide", "design": {"channel": "4H-SiC", "host": "B", "guest": "Ti", "share": 0.1, "nitrogen": 0}, "what": "one periodic stack of amorphous B₀.₉Ti₀.₁O₁.₅₅ and 4H-SiC(0001), with two interfaces", "formula": "Ti5B42C120H24O85Si120", "method": "Quenched from the melt with the learned potential PET-MAD, and partly relaxed in r²SCAN with the channel's inner planes held. The barriers use this stack's line-up, HSE06 edges for the channel, and dielectric-dependent PBE0 edges for the vibrating glass. The channel is two mirrored halves, whose backs are capped with hydrogen and face each other across a gap.", "check_against_measurements": {"summary": "Barriers for holes were compared with 18 photoemission values from three groups, mostly of simple oxides on GaN. A change of insulator within one group's values was 0.63 eV off, against 1.03 eV for predicting no change, but among the metal oxides alone it was hardly better than predicting no change. Barriers for electrons failed the same check (1.6 eV off, no better than no change), and oxynitrides, the interface's own dipole and the other properties are unchecked.", "properties": {"barrier for holes": {"bar": "missed, with an error in a change of 0.63 eV, where 0.5 was allowed and predicting no change gives 1.03", "least_change_taken_as_resolved": "0.65 eV"}}, "failed": {"barrier for electrons": "an error in a change of 1.63 eV, against a bar of 0.50 and 1.60 for predicting no change"}}, "known_limit": "Against 12 measured cases on GaN and SiC, ten of this method's conduction edges were within about 0.8 eV, as often high as low. MgO's was about 3 eV too low, and that of an oxide of Al and Ti 1.5 eV too high. So a change in the barrier for electrons between insulators was no better than predicting none.", "caveats": ["By our own rule, a cell is partly crystallised if its cations' strongest Bragg peak is over half a perfect crystal's. Glassy ones have 0.15 to 0.4 of it, and some lie between.", "The hybrid's gaps of these glasses can miss those of real films by about 2 eV either way. Silica's is 9.9 eV against a measured 8.9 (Afanas'ev and Stesmans, 2000), and MgO's barriers on GaN are 2.3 eV for holes and 0.1 for electrons, against a measured 1.2 and 2.8 (Supardan and colleagues, 2019)."], "quench_ps": 13.8, "partly_crystallised": false, "strongest_bragg_peak_of_the_cations": 0.215, "barriers_ev": {"electrons": 1.888, "holes": 3.648}, "r2scan_gap_at_one_k_point_ev": 1.905, "largest_force_left_ev_angstrom": 0.191, "structure_from_learned_potential": {"lattice_angstrom": [[9.228, 5.328, 0.0], [-9.228, 5.328, 0.0], [0.0, 0.0, 47.683]], "sites_fractional": [["Si", 0.9944, 0.5046, 0.5745], ["Si", 0.1701, 0.8344, 0.5732], ["Si", 0.0029, 0.0074, 0.5756], ["Si", 0.1662, 0.3315, 0.5743], ["Si", 0.3259, 0.6678, 0.5744], ["Si", 0.3369, 0.168, 0.5738], ["Si", 0.4984, 0.4976, 0.574], ["Si", 0.6634, 0.8309, 0.5757], ["Si", 0.5, 0.0053, 0.5755], ["Si", 0.6594, 0.3302, 0.5735], ["Si", 0.831, 0.6634, 0.5743], ["Si", 0.8304, 0.1718, 0.5757], ["C", 0.1619, 0.6655, 0.56], ["C", 0.3341, 0.0005, 0.5606], ["C", 0.1686, 0.1674, 0.561], ["C", 0.3314, 0.5019, 0.5625], ["C", 0.4977, 0.8348, 0.563], ["C", 0.4978, 0.3344, 0.5596], ["C", 0.6662, 0.6669, 0.5618], ["C", 0.8315, 0.0018, 0.5633], ["C", 0.6655, 0.1664, 0.5609], ["C", 0.8278, 0.4973, 0.5607], ["C", 0.9999, 0.8361, 0.5632], ["C", 0.9994, 0.3368, 0.5626], ["Si", 0.1658, 0.6661, 0.5213], ["Si", 0.3339, 0.0002, 0.5216], ["Si", 0.1672, 0.1665, 0.5218], ["Si", 0.3327, 0.5001, 0.5222], ["Si", 0.4997, 0.8342, 0.5225], ["Si", 0.4996, 0.3335, 0.5212], ["Si", 0.6667, 0.6666, 0.5221], ["Si", 0.8327, 0.0004, 0.5227], ["Si", 0.6664, 0.1663, 0.5218], ["Si", 0.8321, 0.4991, 0.5216], ["Si", 0.0001, 0.8344, 0.5225], ["Si", 0.9996, 0.3341, 0.5224], ["C", 0.1667, 0.5, 0.5088], ["C", 0.3333, 0.8333, 0.5088], ["C", 0.1667, 1.0, 0.5088], ["C", 0.3333, 0.3333, 0.5088], ["C", 0.5, 0.6667, 0.5088], ["C", 0.5, 0.1667, 0.5088], ["C", 0.6667, 0.5, 0.5088], ["C", 0.8333, 0.8333, 0.5088], ["C", 0.6667, 1.0, 0.5088], ["C", 0.8333, 0.3333, 0.5088], ["C", 0.0, 0.6667, 0.5088], ["C", 0.0, 0.1667, 0.5088], ["Si", 0.1667, 0.5, 0.4691], ["Si", 0.3333, 0.8333, 0.4691], ["Si", 0.1667, 1.0, 0.4691], ["Si", 0.3333, 0.3333, 0.4691], ["Si", 0.5, 0.6667, 0.4691], ["Si", 0.5, 0.1667, 0.4691], ["Si", 0.6667, 0.5, 0.4691], ["Si", 0.8333, 0.8333, 0.4691], ["Si", 0.6667, 1.0, 0.4691], ["Si", 0.8333, 0.3333, 0.4691], ["Si", 0.0, 0.6667, 0.4691], ["Si", 0.0, 0.1667, 0.4691], ["C", 0.1667, 0.6667, 0.4559], ["C", 0.3333, 0.0, 0.4559], ["C", 0.1667, 0.1667, 0.4559], ["C", 0.3333, 0.5, 0.4559], ["C", 0.5, 0.8333, 0.4559], ["C", 0.5, 0.3333, 0.4559], ["C", 0.6667, 0.6667, 0.4559], ["C", 0.8333, 0.0, 0.4559], ["C", 0.6667, 0.1667, 0.4559], ["C", 0.8333, 0.5, 0.4559], ["C", 0.0, 0.8333, 0.4559], ["C", 0.0, 0.3333, 0.4559], ["Si", 0.1667, 0.6667, 0.4163], ["Si", 0.3333, 0.0, 0.4163], ["Si", 0.1667, 0.1667, 0.4163], ["Si", 0.3333, 0.5, 0.4163], ["Si", 0.5, 0.8333, 0.4163], ["Si", 0.5, 0.3333, 0.4163], ["Si", 0.6667, 0.6667, 0.4163], ["Si", 0.8333, 0.0, 0.4163], ["Si", 0.6667, 0.1667, 0.4163], ["Si", 0.8333, 0.5, 0.4163], ["Si", 0.0, 0.8333, 0.4163], ["Si", 0.0, 0.3333, 0.4163], ["C", 1.0, 0.5, 0.4032], ["C", 0.1667, 0.8333, 0.4032], ["C", 0.0, 0.0, 0.4032], ["C", 0.1667, 0.3333, 0.4032], ["C", 0.3333, 0.6667, 0.4032], ["C", 0.3333, 0.1667, 0.4032], ["C", 0.5, 0.5, 0.4032], ["C", 0.6667, 0.8333, 0.4032], ["C", 0.5, 1.0, 0.4032], ["C", 0.6667, 0.3333, 0.4032], ["C", 0.8333, 0.6667, 0.4032], ["C", 0.8333, 0.1667, 0.4032], ["Si", 1.0, 0.5, 0.3635], ["Si", 0.1667, 0.8333, 0.3635], ["Si", 0.0, 0.0, 0.3635], ["Si", 0.1667, 0.3333, 0.3635], ["Si", 0.3333, 0.6667, 0.3635], ["Si", 0.3333, 0.1667, 0.3635], ["Si", 0.5, 0.5, 0.3635], ["Si", 0.6667, 0.8333, 0.3635], ["Si", 0.5, 1.0, 0.3635], ["Si", 0.6667, 0.3333, 0.3635], ["Si", 0.8333, 0.6667, 0.3635], ["Si", 0.8333, 0.1667, 0.3635], ["C", 0.1667, 0.6667, 0.3503], ["C", 0.3333, 0.0, 0.3503], ["C", 0.1667, 0.1667, 0.3503], ["C", 0.3333, 0.5, 0.3503], ["C", 0.5, 0.8333, 0.3503], ["C", 0.5, 0.3333, 0.3503], ["C", 0.6667, 0.6667, 0.3503], ["C", 0.8333, 0.0, 0.3503], ["C", 0.6667, 0.1667, 0.3503], ["C", 0.8333, 0.5, 0.3503], ["C", 0.0, 0.8333, 0.3503], ["C", 0.0, 0.3333, 0.3503], ["H", 0.1667, 0.6667, 0.3278], ["H", 0.3333, 0.0, 0.3278], ["H", 0.1667, 0.1667, 0.3278], ["H", 0.3333, 0.5, 0.3278], ["H", 0.5, 0.8333, 0.3278], ["H", 0.5, 0.3333, 0.3278], ["H", 0.6667, 0.6667, 0.3278], ["H", 0.8333, 0.0, 0.3278], ["H", 0.6667, 0.1667, 0.3278], ["H", 0.8333, 0.5, 0.3278], ["H", 0.0, 0.8333, 0.3278], ["H", 0.0, 0.3333, 0.3278], ["Si", 0.0089, 0.5034, 0.9998], ["Si", 0.169, 0.8356, 0.0016], ["Si", 0.0049, 0.0082, 0.0001], ["Si", 0.1653, 0.3275, 0.0006], ["Si", 0.3313, 0.6672, 0.0012], ["Si", 0.3362, 0.1664, 0.9998], ["Si", 0.4994, 0.501, 0.998], ["Si", 0.6675, 0.8356, 0.9998], ["Si", 0.4999, 0.001, 0.0009], ["Si", 0.6709, 0.3393, 1.0], ["Si", 0.8364, 0.6735, 0.9984], ["Si", 0.8303, 0.1684, 0.9986], ["C", 0.1676, 0.6691, 0.0146], ["C", 0.3351, 0.0017, 0.0143], ["C", 0.1712, 0.1674, 0.0142], ["C", 0.3322, 0.4985, 0.0125], ["C", 0.5004, 0.8335, 0.0131], ["C", 0.5015, 0.336, 0.0123], ["C", 0.6666, 0.667, 0.0121], ["C", 0.8345, 0.0031, 0.0125], ["C", 0.6668, 0.1692, 0.0129], ["C", 0.8403, 0.5066, 0.0118], ["C", 0.0011, 0.8381, 0.0124], ["C", 0.9994, 0.3321, 0.0127], ["Si", 0.1666, 0.6669, 0.0534], ["Si", 0.3337, 0.0005, 0.0533], ["Si", 0.1676, 0.1666, 0.0532], ["Si", 0.3333, 0.4994, 0.0525], ["Si", 0.5, 0.8333, 0.0528], ["Si", 0.5, 0.3339, 0.0523], ["Si", 0.6665, 0.6663, 0.0522], ["Si", 0.8336, 0.0008, 0.0524], ["Si", 0.6668, 0.1672, 0.0527], ["Si", 0.8349, 0.5016, 0.0522], ["Si", 0.9998, 0.8341, 0.0526], ["Si", 0.9995, 0.3328, 0.0525], ["C", 0.1667, 0.5, 0.0659], ["C", 0.3333, 0.8333, 0.0659], ["C", 0.1667, 1.0, 0.0659], ["C", 0.3333, 0.3333, 0.0659], ["C", 0.5, 0.6667, 0.0659], ["C", 0.5, 0.1667, 0.0659], ["C", 0.6667, 0.5, 0.0659], ["C", 0.8333, 0.8333, 0.0659], ["C", 0.6667, 1.0, 0.0659], ["C", 0.8333, 0.3333, 0.0659], ["C", 0.0, 0.6667, 0.0659], ["C", 0.0, 0.1667, 0.0659], ["Si", 0.1667, 0.5, 0.1056], ["Si", 0.3333, 0.8333, 0.1056], ["Si", 0.1667, 1.0, 0.1056], ["Si", 0.3333, 0.3333, 0.1056], ["Si", 0.5, 0.6667, 0.1056], ["Si", 0.5, 0.1667, 0.1056], ["Si", 0.6667, 0.5, 0.1056], ["Si", 0.8333, 0.8333, 0.1056], ["Si", 0.6667, 1.0, 0.1056], ["Si", 0.8333, 0.3333, 0.1056], ["Si", 0.0, 0.6667, 0.1056], ["Si", 0.0, 0.1667, 0.1056], ["C", 0.1667, 0.6667, 0.1188], ["C", 0.3333, 0.0, 0.1188], ["C", 0.1667, 0.1667, 0.1188], ["C", 0.3333, 0.5, 0.1188], ["C", 0.5, 0.8333, 0.1188], ["C", 0.5, 0.3333, 0.1188], ["C", 0.6667, 0.6667, 0.1188], ["C", 0.8333, 0.0, 0.1188], ["C", 0.6667, 0.1667, 0.1188], ["C", 0.8333, 0.5, 0.1188], ["C", 0.0, 0.8333, 0.1188], ["C", 0.0, 0.3333, 0.1188], ["Si", 0.1667, 0.6667, 0.1584], ["Si", 0.3333, 0.0, 0.1584], ["Si", 0.1667, 0.1667, 0.1584], ["Si", 0.3333, 0.5, 0.1584], ["Si", 0.5, 0.8333, 0.1584], ["Si", 0.5, 0.3333, 0.1584], ["Si", 0.6667, 0.6667, 0.1584], ["Si", 0.8333, 0.0, 0.1584], ["Si", 0.6667, 0.1667, 0.1584], ["Si", 0.8333, 0.5, 0.1584], ["Si", 0.0, 0.8333, 0.1584], ["Si", 0.0, 0.3333, 0.1584], ["C", 1.0, 0.5, 0.1715], ["C", 0.1667, 0.8333, 0.1715], ["C", 0.0, 0.0, 0.1715], ["C", 0.1667, 0.3333, 0.1715], ["C", 0.3333, 0.6667, 0.1715], ["C", 0.3333, 0.1667, 0.1715], ["C", 0.5, 0.5, 0.1715], ["C", 0.6667, 0.8333, 0.1715], ["C", 0.5, 1.0, 0.1715], ["C", 0.6667, 0.3333, 0.1715], ["C", 0.8333, 0.6667, 0.1715], ["C", 0.8333, 0.1667, 0.1715], ["Si", 1.0, 0.5, 0.2112], ["Si", 0.1667, 0.8333, 0.2112], ["Si", 0.0, 0.0, 0.2112], ["Si", 0.1667, 0.3333, 0.2112], ["Si", 0.3333, 0.6667, 0.2112], ["Si", 0.3333, 0.1667, 0.2112], ["Si", 0.5, 0.5, 0.2112], ["Si", 0.6667, 0.8333, 0.2112], ["Si", 0.5, 1.0, 0.2112], ["Si", 0.6667, 0.3333, 0.2112], ["Si", 0.8333, 0.6667, 0.2112], ["Si", 0.8333, 0.1667, 0.2112], ["C", 0.1667, 0.6667, 0.2244], ["C", 0.3333, 0.0, 0.2244], ["C", 0.1667, 0.1667, 0.2244], ["C", 0.3333, 0.5, 0.2244], ["C", 0.5, 0.8333, 0.2244], ["C", 0.5, 0.3333, 0.2244], ["C", 0.6667, 0.6667, 0.2244], ["C", 0.8333, 0.0, 0.2244], ["C", 0.6667, 0.1667, 0.2244], ["C", 0.8333, 0.5, 0.2244], ["C", 0.0, 0.8333, 0.2244], ["C", 0.0, 0.3333, 0.2244], ["H", 0.1667, 0.6667, 0.2469], ["H", 0.3333, 0.0, 0.2469], ["H", 0.1667, 0.1667, 0.2469], ["H", 0.3333, 0.5, 0.2469], ["H", 0.5, 0.8333, 0.2469], ["H", 0.5, 0.3333, 0.2469], ["H", 0.6667, 0.6667, 0.2469], ["H", 0.8333, 0.0, 0.2469], ["H", 0.6667, 0.1667, 0.2469], ["H", 0.8333, 0.5, 0.2469], ["H", 0.0, 0.8333, 0.2469], ["H", 0.0, 0.3333, 0.2469], ["O", 0.7098, 0.0484, 0.6726], ["B", 0.3398, 0.602, 0.9175], ["B", 0.5707, 0.7594, 0.6335], ["O", 0.2121, 0.5301, 0.7196], ["O", 0.7986, 0.8264, 0.9281], ["O", 0.7008, 0.7894, 0.6932], ["O", 0.5138, 0.4022, 0.6525], ["B", 0.5773, 0.925, 0.7943], ["O", 0.2001, 0.5122, 0.9283], ["O", 0.7286, 0.0024, 0.9271], ["O", 0.7917, 0.3106, 0.7878], ["O", 0.5712, 0.4346, 0.9225], ["O", 0.6643, 0.898, 0.7776], ["O", 0.3034, 0.6755, 0.6085], ["O", 0.9854, 0.7781, 0.9226], ["O", 0.5857, 0.3005, 0.6894], ["B", 0.695, 0.4705, 0.8428], ["B", 0.7049, 0.6725, 0.6945], ["O", 0.5234, 0.5201, 0.8025], ["B", 0.9279, 0.6094, 0.6221], ["O", 0.019, 0.0367, 0.9657], ["B", 0.9356, 0.5193, 0.851], ["B", 0.6801, 0.3313, 0.7975], ["O", 0.8279, 0.1916, 0.6097], ["O", 0.1792, 0.3125, 0.6997], ["O", 0.934, 0.4146, 0.8674], ["O", 0.5023, 0.0373, 0.6099], ["B", 0.5359, 0.2977, 0.6637], ["O", 0.0266, 0.8669, 0.7627], ["B", 0.0827, 0.9348, 0.6934], ["O", 0.0154, 0.0433, 0.6098], ["O", 0.7162, 0.5627, 0.6962], ["O", 0.5288, 0.4796, 0.7534], ["O", 0.8605, 0.8716, 0.7953], ["B", 0.2692, 0.78, 0.9052], ["B", 0.9069, 0.3854, 0.6779], ["O", 0.9643, 0.6609, 0.6489], ["O", 0.1865, 0.8217, 0.6072], ["B", 0.7844, 0.8887, 0.7741], ["O", 0.4427, 0.5618, 0.9183], ["O", 0.512, 0.8332, 0.6454], ["O", 0.3648, 0.1675, 0.6073], ["B", 0.4808, 0.4725, 0.8294], ["O", 0.8455, 0.314, 0.6525], ["O", 0.3718, 0.9278, 0.7371], ["O", 0.0278, 0.4162, 0.7692], ["B", 0.5989, 0.3997, 0.7546], ["O", 0.984, 0.5315, 0.6087], ["O", 0.1539, 0.3053, 0.6084], ["B", 0.1431, 0.4207, 0.7007], ["O", 0.6544, 0.8137, 0.6097], ["O", 0.3399, 0.4002, 0.8372], ["O", 0.1538, 0.2987, 0.9664], ["O", 0.1557, 0.4267, 0.8562], ["B", 0.476, 0.9629, 0.7173], ["O", 0.6295, 0.3052, 0.6069], ["B", 0.9703, 0.8428, 0.7895], ["O", 0.8194, 0.172, 0.9645], ["O", 0.842, 0.6924, 0.9643], ["B", 0.4985, 0.1785, 0.6169], ["O", 0.1238, 0.6857, 0.9008], ["B", 0.0548, 0.1773, 0.6212], ["B", 0.7461, 0.1275, 0.9386], ["B", 0.9991, 0.6501, 0.808], ["O", 0.046, 0.5076, 0.9659], ["O", 0.7028, 0.2091, 0.9241], ["O", 0.1811, 0.8416, 0.9673], ["B", 0.2458, 0.37, 0.8587], ["Ti", 0.2086, 0.5442, 0.7572], ["O", 0.4932, 0.5032, 0.964], ["B", 0.4949, 0.9268, 0.8405], ["O", 0.9831, 0.8642, 0.7142], ["O", 0.3082, 0.6538, 0.9672], ["O", 0.3338, 0.1501, 0.9652], ["O", 0.6753, 0.3587, 0.8252], ["B", 0.8749, 0.7669, 0.939], ["O", 0.1049, 0.1679, 0.9235], ["B", 0.1802, 0.5541, 0.954], ["Ti", 0.7111, 0.3839, 0.9294], ["B", 0.1152, 0.2437, 0.8997], ["O", 0.3988, 0.9116, 0.8562], ["O", 0.1279, 0.8605, 0.6772], ["O", 0.9445, 0.1118, 0.7067], ["B", 0.0928, 0.1694, 0.9517], ["O", 0.4426, 0.9692, 0.6898], ["O", 0.8404, 0.4244, 0.6969], ["B", 0.0331, 0.3735, 0.8723], ["O", 0.8259, 0.551, 0.8554], ["B", 0.9185, 0.4289, 0.7806], ["O", 0.0336, 0.5896, 0.8301], ["O", 0.6097, 0.9812, 0.7244], ["B", 0.8879, 0.2365, 0.6363], ["O", 0.3405, 0.5084, 0.7726], ["O", 0.5518, 0.6366, 0.6466], ["O", 0.2596, 0.7278, 0.7674], ["B", 0.4616, 0.499, 0.7765], ["O", 0.8374, 0.6467, 0.6085], ["O", 0.886, 0.5262, 0.9178], ["B", 0.1008, 0.7516, 0.6593], ["O", 0.5038, 0.1734, 0.6476], ["O", 0.5973, 0.9384, 0.8231], ["O", 0.6848, 0.3591, 0.9665], ["B", 0.3672, 0.8651, 0.7625], ["B", 0.7312, 0.8914, 0.9406], ["O", 0.0074, 0.2734, 0.893], ["O", 0.2292, 0.2821, 0.8813], ["B", 0.9499, 0.8773, 0.7409], ["B", 0.5217, 0.5064, 0.6353], ["O", 0.6642, 0.8431, 0.966], ["Ti", 0.5382, 0.0047, 0.6572], ["O", 0.1366, 0.0792, 0.6886], ["O", 0.9356, 0.5675, 0.7847], ["O", 0.3179, 0.9201, 0.9141], ["B", 0.7043, 0.4122, 0.7047], ["O", 0.2153, 0.7358, 0.6499], ["O", 0.683, 0.396, 0.7341], ["O", 0.5789, 0.3236, 0.7793], ["O", 0.5882, 0.5007, 0.8483], ["O", 0.4922, 0.4851, 0.6075], ["B", 0.2357, 0.7409, 0.6217], ["B", 0.5004, 0.4971, 0.9349], ["Ti", 0.3319, 0.988, 0.949], ["O", 0.4888, 0.9985, 0.9665], ["O", 0.0475, 0.4191, 0.6819], ["O", 0.4683, 0.9385, 0.783], ["O", 0.9851, 0.1923, 0.6441], ["O", 0.3655, 0.7277, 0.9049], ["B", 0.0853, 0.1684, 0.698], ["B", 0.9992, 0.6638, 0.9139], ["O", 0.8281, 0.8911, 0.7462], ["Ti", 0.7531, 0.982, 0.7038], ["O", 0.0178, 0.7863, 0.8094]]}, "structure_after_r2scan": {"lattice_angstrom": [[9.228, 5.328, 0.0], [-9.228, 5.328, 0.0], [0.0, 0.0, 47.683]], "sites_fractional": [["Si", 0.9954, 0.5034, 0.5742], ["Si", 0.1703, 0.8335, 0.5732], ["Si", 0.0036, 0.0048, 0.5752], ["Si", 0.1661, 0.3295, 0.5746], ["Si", 0.3267, 0.6673, 0.5746], ["Si", 0.3373, 0.1671, 0.574], ["Si", 0.4995, 0.4968, 0.5745], ["Si", 0.6644, 0.8308, 0.5756], ["Si", 0.5005, 0.0039, 0.5754], ["Si", 0.6605, 0.3295, 0.5734], ["Si", 0.8321, 0.6628, 0.5744], ["Si", 0.8315, 0.1704, 0.5756], ["C", 0.163, 0.6649, 0.5601], ["C", 0.3343, 0.9998, 0.5607], ["C", 0.1693, 0.1664, 0.561], ["C", 0.3321, 0.5008, 0.5631], ["C", 0.4985, 0.8339, 0.563], ["C", 0.4984, 0.3341, 0.5599], ["C", 0.6666, 0.6662, 0.5622], ["C", 0.8323, 0.0007, 0.5632], ["C", 0.6665, 0.1656, 0.561], ["C", 0.8285, 0.4967, 0.5608], ["C", 0.0003, 0.8345, 0.563], ["C", 0.0003, 0.3359, 0.5627], ["Si", 0.1659, 0.666, 0.5213], ["Si", 0.3338, 0.0, 0.5216], ["Si", 0.1676, 0.1665, 0.5218], ["Si", 0.3328, 0.4999, 0.5224], ["Si", 0.4997, 0.834, 0.5225], ["Si", 0.4996, 0.3335, 0.5213], ["Si", 0.6668, 0.6663, 0.5222], ["Si", 0.8328, 0.0001, 0.5227], ["Si", 0.6666, 0.166, 0.5218], ["Si", 0.832, 0.4989, 0.5216], ["Si", 0.0001, 0.8339, 0.5223], ["Si", 0.9998, 0.334, 0.5224], ["C", 0.1667, 0.5, 0.5088], ["C", 0.3333, 0.8333, 0.5088], ["C", 0.1667, 1.0, 0.5088], ["C", 0.3333, 0.3333, 0.5088], ["C", 0.5, 0.6667, 0.5088], ["C", 0.5, 0.1667, 0.5088], ["C", 0.6667, 0.5, 0.5088], ["C", 0.8333, 0.8333, 0.5088], ["C", 0.6667, 1.0, 0.5088], ["C", 0.8333, 0.3333, 0.5088], ["C", 0.0, 0.6667, 0.5088], ["C", 0.0, 0.1667, 0.5088], ["Si", 0.1667, 0.5, 0.4691], ["Si", 0.3333, 0.8333, 0.4691], ["Si", 0.1667, 1.0, 0.4691], ["Si", 0.3333, 0.3333, 0.4691], ["Si", 0.5, 0.6667, 0.4691], ["Si", 0.5, 0.1667, 0.4691], ["Si", 0.6667, 0.5, 0.4691], ["Si", 0.8333, 0.8333, 0.4691], ["Si", 0.6667, 1.0, 0.4691], ["Si", 0.8333, 0.3333, 0.4691], ["Si", 0.0, 0.6667, 0.4691], ["Si", 0.0, 0.1667, 0.4691], ["C", 0.1667, 0.6667, 0.4559], ["C", 0.3333, 0.0, 0.4559], ["C", 0.1667, 0.1667, 0.4559], ["C", 0.3333, 0.5, 0.4559], ["C", 0.5, 0.8333, 0.4559], ["C", 0.5, 0.3333, 0.4559], ["C", 0.6667, 0.6667, 0.4559], ["C", 0.8333, 0.0, 0.4559], ["C", 0.6667, 0.1667, 0.4559], ["C", 0.8333, 0.5, 0.4559], ["C", 0.0, 0.8333, 0.4559], ["C", 0.0, 0.3333, 0.4559], ["Si", 0.1667, 0.6667, 0.4163], ["Si", 0.3333, 0.0, 0.4163], ["Si", 0.1667, 0.1667, 0.4163], ["Si", 0.3333, 0.5, 0.4163], ["Si", 0.5, 0.8333, 0.4163], ["Si", 0.5, 0.3333, 0.4163], ["Si", 0.6667, 0.6667, 0.4163], ["Si", 0.8333, 0.0, 0.4163], ["Si", 0.6667, 0.1667, 0.4163], ["Si", 0.8333, 0.5, 0.4163], ["Si", 0.0, 0.8333, 0.4163], ["Si", 0.0, 0.3333, 0.4163], ["C", 1.0, 0.5, 0.4032], ["C", 0.1667, 0.8333, 0.4032], ["C", 0.0, 0.0, 0.4032], ["C", 0.1667, 0.3333, 0.4032], ["C", 0.3333, 0.6667, 0.4032], ["C", 0.3333, 0.1667, 0.4032], ["C", 0.5, 0.5, 0.4032], ["C", 0.6667, 0.8333, 0.4032], ["C", 0.5, 1.0, 0.4032], ["C", 0.6667, 0.3333, 0.4032], ["C", 0.8333, 0.6667, 0.4032], ["C", 0.8333, 0.1667, 0.4032], ["Si", 1.0, 0.5, 0.3635], ["Si", 0.1667, 0.8333, 0.3635], ["Si", 0.0, 0.0, 0.3635], ["Si", 0.1667, 0.3333, 0.3635], ["Si", 0.3333, 0.6667, 0.3635], ["Si", 0.3333, 0.1667, 0.3635], ["Si", 0.5, 0.5, 0.3635], ["Si", 0.6667, 0.8333, 0.3635], ["Si", 0.5, 1.0, 0.3635], ["Si", 0.6667, 0.3333, 0.3635], ["Si", 0.8333, 0.6667, 0.3635], ["Si", 0.8333, 0.1667, 0.3635], ["C", 0.1667, 0.6667, 0.3503], ["C", 0.3333, 0.0, 0.3503], ["C", 0.1667, 0.1667, 0.3503], ["C", 0.3333, 0.5, 0.3503], ["C", 0.5, 0.8333, 0.3503], ["C", 0.5, 0.3333, 0.3503], ["C", 0.6667, 0.6667, 0.3503], ["C", 0.8333, 0.0, 0.3503], ["C", 0.6667, 0.1667, 0.3503], ["C", 0.8333, 0.5, 0.3503], ["C", 0.0, 0.8333, 0.3503], ["C", 0.0, 0.3333, 0.3503], ["H", 0.1667, 0.6667, 0.3278], ["H", 0.3333, 0.0, 0.3278], ["H", 0.1667, 0.1667, 0.3278], ["H", 0.3333, 0.5, 0.3278], ["H", 0.5, 0.8333, 0.3278], ["H", 0.5, 0.3333, 0.3278], ["H", 0.6667, 0.6667, 0.3278], ["H", 0.8333, 0.0, 0.3278], ["H", 0.6667, 0.1667, 0.3278], ["H", 0.8333, 0.5, 0.3278], ["H", 0.0, 0.8333, 0.3278], ["H", 0.0, 0.3333, 0.3278], ["Si", 0.0077, 0.5016, 1.0], ["Si", 0.1686, 0.8342, 0.0018], ["Si", 0.0041, 0.0057, 0.0007], ["Si", 0.1648, 0.3255, 0.0006], ["Si", 0.3305, 0.6654, 0.0011], ["Si", 0.3358, 0.1651, 0.0004], ["Si", 0.4992, 0.4998, 0.9983], ["Si", 0.6667, 0.8339, 1.0], ["Si", 0.4991, 0.9996, 0.001], ["Si", 0.6706, 0.3384, 0.0002], ["Si", 0.8357, 0.672, 0.9987], ["Si", 0.8297, 0.1671, 0.9988], ["C", 0.1671, 0.6677, 0.0145], ["C", 0.3346, 0.0001, 0.0146], ["C", 0.1706, 0.166, 0.0145], ["C", 0.332, 0.4973, 0.0124], ["C", 0.4997, 0.8322, 0.013], ["C", 0.5015, 0.3352, 0.0124], ["C", 0.6663, 0.666, 0.0122], ["C", 0.8338, 0.0017, 0.0125], ["C", 0.6662, 0.1683, 0.0129], ["C", 0.8398, 0.5054, 0.0119], ["C", 0.0009, 0.8362, 0.0127], ["C", 0.999, 0.3307, 0.0126], ["Si", 0.1664, 0.6667, 0.0534], ["Si", 0.3336, 0.0002, 0.0534], ["Si", 0.1676, 0.1664, 0.0533], ["Si", 0.3331, 0.499, 0.0524], ["Si", 0.4996, 0.8329, 0.0527], ["Si", 0.4999, 0.3336, 0.0524], ["Si", 0.6663, 0.6661, 0.0522], ["Si", 0.8334, 0.0005, 0.0524], ["Si", 0.6665, 0.1669, 0.0526], ["Si", 0.835, 0.5015, 0.0522], ["Si", 0.9998, 0.8338, 0.0526], ["Si", 0.9994, 0.3324, 0.0525], ["C", 0.1667, 0.5, 0.0659], ["C", 0.3333, 0.8333, 0.0659], ["C", 0.1667, 1.0, 0.0659], ["C", 0.3333, 0.3333, 0.0659], ["C", 0.5, 0.6667, 0.0659], ["C", 0.5, 0.1667, 0.0659], ["C", 0.6667, 0.5, 0.0659], ["C", 0.8333, 0.8333, 0.0659], ["C", 0.6667, 1.0, 0.0659], ["C", 0.8333, 0.3333, 0.0659], ["C", 0.0, 0.6667, 0.0659], ["C", 0.0, 0.1667, 0.0659], ["Si", 0.1667, 0.5, 0.1056], ["Si", 0.3333, 0.8333, 0.1056], ["Si", 0.1667, 1.0, 0.1056], ["Si", 0.3333, 0.3333, 0.1056], ["Si", 0.5, 0.6667, 0.1056], ["Si", 0.5, 0.1667, 0.1056], ["Si", 0.6667, 0.5, 0.1056], ["Si", 0.8333, 0.8333, 0.1056], ["Si", 0.6667, 1.0, 0.1056], ["Si", 0.8333, 0.3333, 0.1056], ["Si", 0.0, 0.6667, 0.1056], ["Si", 0.0, 0.1667, 0.1056], ["C", 0.1667, 0.6667, 0.1188], ["C", 0.3333, 0.0, 0.1188], ["C", 0.1667, 0.1667, 0.1188], ["C", 0.3333, 0.5, 0.1188], ["C", 0.5, 0.8333, 0.1188], ["C", 0.5, 0.3333, 0.1188], ["C", 0.6667, 0.6667, 0.1188], ["C", 0.8333, 0.0, 0.1188], ["C", 0.6667, 0.1667, 0.1188], ["C", 0.8333, 0.5, 0.1188], ["C", 0.0, 0.8333, 0.1188], ["C", 0.0, 0.3333, 0.1188], ["Si", 0.1667, 0.6667, 0.1584], ["Si", 0.3333, 0.0, 0.1584], ["Si", 0.1667, 0.1667, 0.1584], ["Si", 0.3333, 0.5, 0.1584], ["Si", 0.5, 0.8333, 0.1584], ["Si", 0.5, 0.3333, 0.1584], ["Si", 0.6667, 0.6667, 0.1584], ["Si", 0.8333, 0.0, 0.1584], ["Si", 0.6667, 0.1667, 0.1584], ["Si", 0.8333, 0.5, 0.1584], ["Si", 0.0, 0.8333, 0.1584], ["Si", 0.0, 0.3333, 0.1584], ["C", 1.0, 0.5, 0.1715], ["C", 0.1667, 0.8333, 0.1715], ["C", 0.0, 0.0, 0.1715], ["C", 0.1667, 0.3333, 0.1715], ["C", 0.3333, 0.6667, 0.1715], ["C", 0.3333, 0.1667, 0.1715], ["C", 0.5, 0.5, 0.1715], ["C", 0.6667, 0.8333, 0.1715], ["C", 0.5, 1.0, 0.1715], ["C", 0.6667, 0.3333, 0.1715], ["C", 0.8333, 0.6667, 0.1715], ["C", 0.8333, 0.1667, 0.1715], ["Si", 1.0, 0.5, 0.2112], ["Si", 0.1667, 0.8333, 0.2112], ["Si", 0.0, 0.0, 0.2112], ["Si", 0.1667, 0.3333, 0.2112], ["Si", 0.3333, 0.6667, 0.2112], ["Si", 0.3333, 0.1667, 0.2112], ["Si", 0.5, 0.5, 0.2112], ["Si", 0.6667, 0.8333, 0.2112], ["Si", 0.5, 1.0, 0.2112], ["Si", 0.6667, 0.3333, 0.2112], ["Si", 0.8333, 0.6667, 0.2112], ["Si", 0.8333, 0.1667, 0.2112], ["C", 0.1667, 0.6667, 0.2244], ["C", 0.3333, 0.0, 0.2244], ["C", 0.1667, 0.1667, 0.2244], ["C", 0.3333, 0.5, 0.2244], ["C", 0.5, 0.8333, 0.2244], ["C", 0.5, 0.3333, 0.2244], ["C", 0.6667, 0.6667, 0.2244], ["C", 0.8333, 0.0, 0.2244], ["C", 0.6667, 0.1667, 0.2244], ["C", 0.8333, 0.5, 0.2244], ["C", 0.0, 0.8333, 0.2244], ["C", 0.0, 0.3333, 0.2244], ["H", 0.1667, 0.6667, 0.2469], ["H", 0.3333, 0.0, 0.2469], ["H", 0.1667, 0.1667, 0.2469], ["H", 0.3333, 0.5, 0.2469], ["H", 0.5, 0.8333, 0.2469], ["H", 0.5, 0.3333, 0.2469], ["H", 0.6667, 0.6667, 0.2469], ["H", 0.8333, 0.0, 0.2469], ["H", 0.6667, 0.1667, 0.2469], ["H", 0.8333, 0.5, 0.2469], ["H", 0.0, 0.8333, 0.2469], ["H", 0.0, 0.3333, 0.2469], ["O", 0.7153, 0.0486, 0.6701], ["B", 0.3357, 0.5958, 0.9176], ["B", 0.5745, 0.7601, 0.6334], ["O", 0.2205, 0.5127, 0.7194], ["O", 0.7983, 0.8247, 0.9283], ["O", 0.7631, 0.7978, 0.6906], ["O", 0.5526, 0.42, 0.6532], ["B", 0.605, 0.9292, 0.795], ["O", 0.1968, 0.5075, 0.9285], ["O", 0.7261, 0.9993, 0.9276], ["O", 0.8053, 0.2716, 0.7888], ["O", 0.5634, 0.4243, 0.9228], ["O", 0.6887, 0.9001, 0.778], ["O", 0.3046, 0.6771, 0.6088], ["O", 0.9854, 0.7763, 0.9231], ["O", 0.6187, 0.3043, 0.688], ["B", 0.6449, 0.3706, 0.8441], ["B", 0.7519, 0.6748, 0.6955], ["O", 0.4947, 0.4244, 0.8005], ["B", 0.9297, 0.6067, 0.6219], ["O", 0.0212, 0.0313, 0.9662], ["B", 0.8846, 0.4368, 0.8582], ["B", 0.68, 0.2718, 0.7964], ["O", 0.8306, 0.187, 0.6097], ["O", 0.187, 0.2963, 0.6987], ["O", 0.9004, 0.3424, 0.8747], ["O", 0.5027, 0.0349, 0.6101], ["B", 0.5625, 0.3058, 0.6632], ["O", 0.0313, 0.8291, 0.7745], ["B", 0.0956, 0.9201, 0.6994], ["O", 0.0191, 0.0359, 0.6095], ["O", 0.7477, 0.561, 0.7022], ["O", 0.5211, 0.4077, 0.7514], ["O", 0.8425, 0.8295, 0.8009], ["B", 0.2668, 0.7753, 0.9059], ["B", 0.9333, 0.3867, 0.6767], ["O", 0.9641, 0.6523, 0.6492], ["O", 0.1852, 0.821, 0.6073], ["B", 0.7993, 0.8727, 0.7777], ["O", 0.4377, 0.5543, 0.9186], ["O", 0.5108, 0.8286, 0.646], ["O", 0.3665, 0.1665, 0.6075], ["B", 0.4366, 0.3815, 0.8268], ["O", 0.8617, 0.316, 0.6522], ["O", 0.3905, 0.9005, 0.738], ["O", 0.0428, 0.3938, 0.7704], ["B", 0.6067, 0.3443, 0.7531], ["O", 0.9861, 0.5299, 0.6086], ["O", 0.1521, 0.2994, 0.6086], ["B", 0.1585, 0.4097, 0.6991], ["O", 0.6566, 0.818, 0.6098], ["O", 0.296, 0.3401, 0.8321], ["O", 0.1554, 0.2928, 0.9665], ["O", 0.0987, 0.3358, 0.8533], ["B", 0.4877, 0.9405, 0.7168], ["O", 0.6315, 0.303, 0.6069], ["B", 0.949, 0.7929, 0.7985], ["O", 0.8177, 0.1704, 0.9647], ["O", 0.8415, 0.6913, 0.9646], ["B", 0.5002, 0.1779, 0.6169], ["O", 0.1214, 0.681, 0.9014], ["B", 0.0565, 0.1686, 0.6209], ["B", 0.7433, 0.1243, 0.9393], ["B", 0.9666, 0.5905, 0.8162], ["O", 0.0438, 0.5051, 0.966], ["O", 0.6965, 0.204, 0.9248], ["O", 0.1823, 0.8411, 0.9674], ["B", 0.2091, 0.3051, 0.8552], ["Ti", 0.2229, 0.5144, 0.7572], ["O", 0.4935, 0.5011, 0.9642], ["B", 0.546, 0.9659, 0.8412], ["O", 0.0528, 0.8763, 0.7263], ["O", 0.3056, 0.6511, 0.9671], ["O", 0.3326, 0.1481, 0.966], ["O", 0.6547, 0.2814, 0.8241], ["B", 0.8743, 0.765, 0.9394], ["O", 0.1479, 0.1597, 0.9257], ["B", 0.1772, 0.5511, 0.954], ["Ti", 0.7079, 0.3802, 0.9294], ["B", 0.1288, 0.212, 0.9012], ["O", 0.4578, 0.9628, 0.8576], ["O", 0.1117, 0.828, 0.6824], ["O", 0.9488, 0.1069, 0.7076], ["B", 0.1088, 0.1627, 0.9528], ["O", 0.4537, 0.9678, 0.6907], ["O", 0.8738, 0.4258, 0.6972], ["B", 0.0047, 0.3052, 0.8753], ["O", 0.7591, 0.4437, 0.8617], ["B", 0.9308, 0.3961, 0.7833], ["O", 0.9842, 0.5212, 0.8387], ["O", 0.6204, 0.9491, 0.7216], ["B", 0.8935, 0.23, 0.636], ["O", 0.3358, 0.4449, 0.7686], ["O", 0.5624, 0.6405, 0.6467], ["O", 0.302, 0.7006, 0.7688], ["B", 0.4484, 0.4228, 0.7737], ["O", 0.8403, 0.6466, 0.6087], ["O", 0.8826, 0.5248, 0.918], ["B", 0.0984, 0.7417, 0.6607], ["O", 0.5094, 0.1754, 0.6478], ["O", 0.6396, 0.9648, 0.823], ["O", 0.6869, 0.3614, 0.9665], ["B", 0.3937, 0.8427, 0.7636], ["B", 0.7291, 0.888, 0.9409], ["O", 0.0129, 0.2336, 0.8983], ["O", 0.2245, 0.2424, 0.8792], ["B", 0.9847, 0.8651, 0.7506], ["B", 0.5391, 0.5121, 0.6355], ["O", 0.6621, 0.8389, 0.9662], ["Ti", 0.5374, 0.0014, 0.6566], ["O", 0.1294, 0.055, 0.6903], ["O", 0.9425, 0.5284, 0.7903], ["O", 0.3158, 0.9157, 0.9141], ["B", 0.7352, 0.4033, 0.7053], ["O", 0.219, 0.7413, 0.65], ["O", 0.7079, 0.3647, 0.7341], ["O", 0.5843, 0.2593, 0.7765], ["O", 0.5278, 0.3876, 0.8474], ["O", 0.4975, 0.4834, 0.6083], ["B", 0.2366, 0.7427, 0.6216], ["B", 0.496, 0.4905, 0.9353], ["Ti", 0.3307, 0.9876, 0.949], ["O", 0.4865, 0.9968, 0.9665], ["O", 0.0744, 0.4182, 0.6788], ["O", 0.486, 0.927, 0.7846], ["O", 0.9844, 0.1785, 0.6441], ["O", 0.3625, 0.7224, 0.9051], ["B", 0.0885, 0.153, 0.6985], ["B", 0.9978, 0.6616, 0.9143], ["O", 0.864, 0.8825, 0.7519], ["Ti", 0.7657, 0.9747, 0.6989], ["O", 0.9677, 0.7182, 0.8195]]}, "definitions": "The barrier for holes is the channel's valence edge less the insulator's, and that for electrons is the insulator's conduction edge less the channel's. By our own rule, the glass's valence edge passes over one filled level for every 20 anions, which in oxides usually puts it 0.2 to 0.7 eV under the highest, and with nitrogen can put it further. Its conduction edge passes over up to as many empty levels that are spread over fewer than ten atoms.", "run_times": ["r²SCAN and HSE06 on the channel's crystal (8 atoms): 8 s on 16 vCPUs (Intel Xeon).", "melt, quench and vibrations of the glass with PET-MAD, 6 runs (130 atoms): 2,050 to 2,421 s each on 4 vCPUs (Intel Xeon).", "r²SCAN relaxation of the glass in the DFT code, 6 runs (130 atoms): 234 to 874 s each on 16 vCPUs (AMD EPYC).", "levels of the glass in the DFT code, once with HSE06 and twice with dielectric-dependent PBE0, 6 runs (130 atoms): 256 to 439 s each on 16 vCPUs (AMD EPYC).", "melt and quench of the insulator on the channel with PET-MAD, 10 runs (300 atoms): 1,694 to 3,412 s each on 16 vCPUs (AMD EPYC).", "r²SCAN relaxation of the stack in the DFT code, 10 runs (396 atoms): 283 to 618 s each on 16 vCPUs (Intel Xeon)."]}